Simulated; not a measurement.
{"formula": "RbNaMo3O10", "space_group": "Pnma", "property": "elastic stiffness", "method": {"name": "r²SCAN, from the stresses under strains of about 1% with the atoms relaxed, at 0 K", "program": "dft", "known_error": "In our tests of r²SCAN on semiconductors and insulators without moments, the bulk modulus was typically 6% from the measured one (167 crystals), and the shear modulus 4%, mostly too high (57)."}, "notes": ["The constants are the independent ones, in Voigt's notation, with x along a and y in the plane of a and b.", "The first three moduli are a polycrystal's, as Hill's means of Reuss's and Voigt's bounds, and they give the sound speeds and the Debye temperature. The hydrostatic bulk modulus is a single crystal's, in the limit of zero pressure. The minimum conductivity is Cahill's estimate of what vibrations alone would carry in the same solid fully disordered, at high temperature, and isn't the crystal's.", "An elastically stable crystal can still have unstable vibrations.", "The remaining notes are on the crystal's structure and ground state.", "In a wide-gap oxide of Ti, V, Nb, Ta, Mo or W, the gap in r²SCAN is typically 0 to 15% below the measured edge of absorption, by our tests."], "caution": "Some of these results are doubtful; see the notes after them.", "structure": {"cell": {"a": 7.571, "b": 7.573, "c": 15.633}, "sites": [["Rb", "4c", 0.1447, 0.25, 0.1501], ["Na", "4c", 0.0638, 0.25, 0.773], ["Mo", "4c", 0.2449, 0.25, 0.5549], ["Mo", "8d", 0.1129, 0.5012, 0.3983], ["O", "4c", 0.1154, 0.25, 0.4263], ["O", "4c", 0.2836, 0.25, 0.6649], ["O", "4c", 0.4468, 0.25, 0.5078], ["O", "4c", 0.4402, 0.25, 0.9129], ["O", "8d", -0.0013, 0.033, 0.3043], ["O", "8d", 0.1607, 0.0145, 0.5346], ["O", "8d", 0.1729, 0.0292, 0.8669]], "relaxed_in": "r²SCAN", "starting_structure": "a calculated one from the Materials Project"}, "values": {"bulk_modulus_GPa": 38.5, "shear_modulus_GPa": 19.7, "young_modulus_GPa": 50.5, "poisson_ratio": 0.28, "elastically_stable": true, "elastic_constants_GPa": {"C11": 32.5, "C12": 20.3, "C13": 26.3, "C22": 165, "C23": 29.4, "C33": 64.4, "C44": 20.9, "C55": 18.7, "C66": 13.9}, "density_g_per_cm3": 4.12, "hydrostatic_bulk_modulus_GPa": 31.0, "bulk_modulus_bounds_GPa": [31.0, 46.0], "shear_modulus_bounds_GPa": [16.4, 23.1], "universal_anisotropy_index": 2.5, "bulk_over_shear_modulus": 1.95, "young_moduli_along_x_y_z_GPa": [21.3, 148, 42.0], "linear_compressibilities_along_x_y_z_per_TPa": [26.4, 2.14, 3.78], "longitudinal_sound_speed_km_per_s": 3.96, "transverse_sound_speed_km_per_s": 2.19, "mean_sound_speed_km_per_s": 2.44, "debye_temperature_K": 295, "minimum_lattice_thermal_conductivity_W_per_m_K": 0.76}, "ground_state": {"method": "r²SCAN", "program": "dft", "energy_above_hull_meV_per_atom": 4, "magnetic_order": "none"}, "notes_on_the_results": {"notes": ["The crystal is so anisotropic that its polycrystal's moduli are only a rough guide."]}, "run_times": {"this_property": ["r²SCAN relaxation in a fixed cell for the elastic constants, 7 runs (60 atoms, 24 k-points): from 55 s (4 steps) to 4.7 min (11 steps) on 16 vCPUs (Intel Xeon), summing to 14 min."]}}